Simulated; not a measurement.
{"formula": "Ru2ZrAl", "space_group": "P4/mmm", "property": "electric field gradients and quadrupole couplings", "method": {"name": "r²SCAN", "program": "dft", "known_error": "In our tests on 74 crystals, 83 quadrupole couplings of various elements lay typically 10% from the measured ones, and within 25% four times in five, though small ones can be far off."}, "notes": ["The gradients are for atoms at rest. Vzz is the tensor's principal value of largest size. A coupling is the size of eQVzz/h, for the isotope's tabulated quadrupole moment Q (Stone, IAEA, INDC(NDS)-0833, 2021)."], "caution": "Some of these results are doubtful; see the notes after them.", "structure": {"cell": {"a": 4.378, "c": 3.189}, "sites": [["Ru", "2e", 0, 0.5, 0.5], ["Zr", "1a", 0, 0, 0], ["Al", "1c", 0.5, 0.5, 0]], "relaxed_in": "r²SCAN", "starting_structure": "a calculated one from the Open Quantum Materials Database"}, "values": {"sites": {"Ru": {"Vzz_1e21_V_per_m2": -6.78, "asymmetry": 0.22, "isotope": "101Ru", "quadrupole_coupling_size_MHz": 75.4, "highest_NQR_line_MHz": 22.4}, "Zr": {"Vzz_1e21_V_per_m2": 2.47, "asymmetry": 0.0, "isotope": "91Zr", "quadrupole_coupling_size_MHz": 10.5, "highest_NQR_line_MHz": 3.16}, "Al": {"Vzz_1e21_V_per_m2": 1.03, "asymmetry": 0.0, "Vzz_axis": "along c", "isotope": "27Al", "quadrupole_coupling_size_MHz": 3.66, "highest_NQR_line_MHz": 1.1}}}, "ground_state": {"method": "r²SCAN", "program": "dft", "energy_above_hull_meV_per_atom": 2, "magnetic_order": "none"}, "notes_on_the_results": {"notes": ["By Löwdin's projections, Al's p orbital along the axis of Vzz holds 0.71 electrons, and the two across it 0.80 each on average. These counts move charge from anions to cations, so they compare only between sites with like neighbours, and to about 0.03 electron. In our tests an imbalance of under 0.2 electron followed the gradient poorly.", "At Ru and Zr, a coarser mesh of k-points may change the gradient by up to a quarter, or by 0.04 × 10²¹ V/m² where it is small."]}, "run_times": {"this_property": ["r²SCAN single point with electric field gradients (4 atoms, 16,200 k-points): 12 s on 16 vCPUs (Intel Xeon).", "r²SCAN single point with electric field gradients (4 atoms, 6,084 k-points): 18 s on 4 vCPUs (AMD EPYC).", "r²SCAN single point (4 atoms, 3,388 k-points): 17 s on 4 vCPUs (AMD EPYC).", "Together these used 5.5 vCPU-minutes."]}}